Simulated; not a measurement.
{"material": "amorphous SiO₂/largely crystalline HfO₂ with an oxide layer of W, at 3.6×10¹⁴ cations/cm²", "family": "thinner and thicker dipole layers between amorphous silica and largely crystalline hafnia", "design": {"dopant": "W", "codopant": null, "share": 50, "cations": 4}, "added_cations_1e14_per_cm2": {"W": 3.63}, "method": "Learned potentials made this structure. NEP89 quenched the two films, and PET-MAD relaxed them, and then, with every mass set to 25 u, melted the middle of the stack at 5000 K, held it at 3200 K for 4.5 ps, cooled it to 1400 K in 9 ps and then to 100 K, and relaxed it. r²SCAN at 500 eV (PAW, Γ point, dipole correction) then relaxed it for up to 12 steps, towards 0.12 eV/Å. Atoms tagged 0 stayed where the potentials put them, and those tagged 2 moved as one body. The undoped stacks' and crystalline oxides' values were calculated beforehand in the DFT code, with the same PAW files. A threshold shift is the vacuum step of a blank, which is the same stack with a layer of HfO₂, less this stack's. The blank's layer has as many cations as this one. What HSE06 adds to the blank is taken from a blank with eight. No cell was tested for whether bonds still join the silica to the hafnia.", "check_against_measurements": "At this dose the method failed its check. With La, Al and Y, mean shifts from the blank were 0.165 V off, where predicting no shift gives 0.166, though the three came out in the measured order. From the stack with no layer, which wasn't the check's zero, they were 0.05 V off. The measured values were interpolated or scaled from other doses, and the other elements and quantities are unchecked at this one. No measured shift was compared for W.", "limits": "There is no silicon channel, gate metal or fixed charge, and the layer was put at the interface by hand. The potentials have no explicit long-range electrostatics. PET-MAD's energies favour large dipoles more than r²SCAN's do, so it probably exaggerates differences between layers. The slab's free faces can set its gap. The melt's height is fixed by an assumed volume for each oxide, which the added thickness mostly repeats.", "note": "This is one small glass. Its step scatters from glass to glass by 0.6 to 1.2 V, depending on the layer, so only the mean of many is a prediction. A state's shares are as the DFT code divides it among the atoms, and another division would give other shares.", "zero_of_the_shifts": "The blank only adds HfO₂ to HfO₂, which should shift nothing, yet its vacuum step lies 0.21 ± 0.05 V from that of the stack with no layer, for an unknown cause. So the zero of these shifts is unsure by about that much, and those from the blank were mostly more negative than the measured ones. This layer's mean shift is negative from the blank and positive from the stack with no layer, so the calculation doesn't show which way it moves a threshold.", "threshold_shift_of_all_cells_V": {"mean": -0.189, "standard_error": 0.075, "cells": 126, "mean_from_the_stack_with_no_layer": 0.023}, "left_out_of_the_mean_because": "the gap was under 0.2 eV", "r2SCAN": {"vacuum_step_hafnia_less_silica_eV": -2.477, "slab_gap_eV": 0.042, "highest_filled_state_shares": {"Si": 0.05, "O": 0.95, "Hf": 0.0, "W": 0.0}, "lowest_empty_state_shares": {"Si": 0.01, "O": 0.38, "Hf": 0.04, "W": 0.57}, "threshold_shift_V": 0.518, "largest_force_left_eV_per_angstrom": 0.074, "dopants": {"W": {"effective_coordination_number": 4.3, "oxygen_bond_angstrom": 1.834, "share_of_its_oxygens_on_Si": 0.16, "share_of_its_oxygens_on_Hf": 0.63}}, "Si_O_Si_bridges": 44, "oxygens_on_one_Si": 7, "O_O_bonds": 0}, "structure_from_the_learned_potentials": {"cell_angstrom": [10.5, 10.5, 29.0], "elements": "Si Si Si O Si O Si O O O O Si Si Si Si O O Si O Si Si O O Si O Si O O Si O O Si O Si O Si Si O Si Si Si O O O O O O O O Si O O O O Si O O O O O O O O O O O O O O O O O O Hf Hf O O O O O O O O O Hf O O O O O O O O Hf O O O Hf O Hf O O Hf O Hf Hf Hf O O O Hf O O Hf Hf O O Hf O O Hf Hf O O O Hf Hf O O Hf Hf O Hf O O O O Hf Hf O O Hf O O O O W O O O O O O O O W W O W O", "tags": "1011110001110111010111011010011010000100011100000101010010010000010101112111121121112221222121112212112211222222221122221121211112112121121212211111111111111111", "positions_angstrom": [[2.869, 6.749, 11.465], [4.583, 10.281, 6.316], [5.354, 7.856, 12.885], [8.667, 10.281, 12.456], [4.283, 0.147, 13.345], [8.59, 3.77, 10.156], [7.96, 3.932, 8.702], [3.571, 0.845, 5.558], [2.392, 4.998, 7.82], [0.614, 0.342, 11.58], [6.119, 6.601, 9.98], [7.257, 6.41, 11.151], [2.43, 1.911, 6.075], [0.732, 9.029, 11.671], [2.094, 1.29, 11.35], [2.746, 0.764, 10.003], [4.439, 0.126, 7.919], [1.266, 4.112, 12.379], [9.932, 1.533, 7.575], [8.794, 3.951, 11.715], [9.324, 0.92, 11.531], [4.942, 9.402, 12.568], [4.771, 2.489, 9.097], [9.281, 9.468, 13.75], [3.903, 10.048, 17.611], [3.667, 1.329, 8.721], [3.144, 6.494, 9.904], [2.744, 3.464, 5.647], [8.448, 7.494, 6.873], [8.403, 8.343, 14.532], [0.081, 8.728, 13.095], [3.612, 7.319, 6.604], [2.076, 5.473, 12.078], [7.721, 10.218, 6.135], [0.664, 5.128, 5.955], [2.115, 6.365, 8.652], [6.062, 6.389, 8.342], [8.996, 2.355, 12.184], [2.249, 4.91, 6.196], [8.604, 1.15, 8.428], [9.87, 1.815, 5.971], [1.598, 2.826, 11.389], [10.358, 8.688, 10.384], [8.709, 6.703, 10.48], [9.361, 3.34, 5.634], [0.924, 1.578, 5.506], [7.606, 2.42, 8.244], [9.434, 7.773, 8.151], [8.337, 8.736, 5.833], [9.894, 7.34, 9.597], [4.711, 6.505, 7.482], [3.004, 0.812, 12.589], [7.852, 10.403, 7.748], [3.704, 10.093, 14.762], [9.651, 4.77, 6.377], [9.295, 4.494, 7.95], [0.666, 6.367, 9.403], [6.132, 10.405, 5.79], [3.072, 6.178, 5.547], [7.553, 5.002, 12.006], [4.128, 8.732, 6.017], [7.008, 7.414, 7.567], [8.808, 6.131, 6.043], [6.715, 4.896, 8.332], [2.352, 7.602, 7.613], [5.468, 7.563, 14.454], [8.712, 0.802, 5.392], [2.12, 8.229, 11.63], [2.51, 1.845, 7.702], [8.98, 0.827, 9.983], [6.808, 7.522, 12.232], [10.206, 4.556, 12.226], [8.556, 1.773, 23.535], [2.698, 3.406, 19.456], [5.546, 8.685, 18.128], [4.538, 5.703, 19.898], [7.854, 5.502, 15.062], [8.525, 3.524, 21.581], [3.694, 7.342, 17.951], [10.446, 4.221, 15.745], [0.871, 8.759, 23.608], [2.016, 5.439, 19.39], [7.16, 5.461, 19.945], [9.797, 5.288, 19.937], [4.68, 5.261, 22.065], [8.559, 8.765, 23.544], [8.523, 0.012, 21.589], [4.437, 8.847, 19.928], [5.8, 3.515, 21.768], [3.31, 1.766, 23.547], [8.528, 7.023, 21.579], [4.162, 1.566, 19.73], [0.555, 7.018, 21.779], [0.171, 1.569, 18.406], [6.043, 6.755, 17.354], [6.676, 3.019, 19.177], [3.311, 8.756, 23.535], [7.269, 7.014, 23.161], [1.632, 1.689, 19.882], [9.936, 5.269, 22.066], [9.644, 10.441, 14.974], [9.289, 2.856, 17.7], [7.264, 3.519, 23.161], [3.276, 6.995, 21.587], [8.604, 6.876, 19.311], [8.16, 10.153, 19.611], [9.936, 8.764, 22.078], [3.27, 0.018, 21.59], [3.271, 3.506, 21.581], [3.309, 5.252, 23.541], [9.936, 1.767, 22.073], [0.869, 1.767, 23.603], [0.866, 5.267, 23.599], [7.267, 0.016, 23.169], [5.937, 4.988, 18.442], [7.109, 8.385, 19.376], [0.548, 3.517, 21.782], [2.02, 0.013, 23.178], [6.12, 8.762, 23.593], [0.549, 0.014, 21.795], [8.524, 3.74, 19.458], [5.42, 1.889, 18.125], [6.115, 5.266, 23.59], [9.269, 0.078, 17.958], [8.556, 5.273, 23.532], [8.393, 3.966, 16.129], [2.859, 10.35, 19.532], [2.734, 4.705, 16.006], [6.414, 0.2, 18.625], [2.019, 7.009, 23.172], [7.0, 7.147, 15.566], [9.544, 8.708, 19.973], [4.679, 1.766, 22.071], [6.335, 3.48, 16.714], [6.117, 1.772, 23.594], [9.4, 1.741, 19.983], [1.859, 1.505, 15.638], [4.687, 8.76, 22.068], [8.894, 9.294, 16.495], [5.795, 0.016, 21.784], [9.043, 7.559, 17.373], [2.02, 3.513, 23.17], [5.801, 7.011, 21.77], [8.072, 5.065, 17.822], [1.956, 8.434, 19.726], [4.685, 1.686, 16.209], [2.571, 10.396, 16.215], [1.512, 3.043, 17.698], [4.248, 3.678, 18.298], [1.572, 0.158, 17.913], [5.384, 1.282, 13.651], [1.508, 9.116, 15.864], [6.91, 9.104, 16.565], [7.575, 2.638, 14.732], [1.622, 3.506, 13.84], [3.016, 6.941, 19.528], [1.575, 3.5, 15.745], [4.247, 6.877, 12.254], [5.758, 2.619, 14.961], [5.004, 3.978, 14.275]]}, "structure_after_r2SCAN": {"cell_angstrom": [10.5, 10.5, 29.0], "elements": "Si Si Si O Si O Si O O O O Si Si Si Si O O Si O Si Si O O Si O Si O O Si O O Si O Si O Si Si O Si Si Si O O O O O O O O Si O O O O Si O O O O O O O O O O O O O O O O O O Hf Hf O O O O O O O O O Hf O O O O O O O O Hf O O O Hf O Hf O O Hf O Hf Hf Hf O O O Hf O O Hf Hf O O Hf O O Hf Hf O O O Hf Hf O O Hf Hf O Hf O O O O Hf Hf O O Hf O O O O W O O O O O O O O W W O W O", "tags": "1011110001110111010111011010011010000100011100000101010010010000010101112111121121112221222121112212112211222222221122221121211112112121121212211111111111111111", "positions_angstrom": [[2.873, 6.881, 11.451], [4.583, 10.281, 6.316], [5.353, 8.055, 12.884], [8.658, 10.438, 12.49], [4.297, 0.382, 13.421], [8.554, 3.832, 10.167], [7.96, 3.932, 8.702], [3.571, 0.845, 5.558], [2.392, 4.998, 7.82], [0.609, 0.439, 11.604], [6.128, 6.637, 9.979], [7.248, 6.505, 11.168], [2.43, 1.911, 6.075], [0.694, 9.127, 11.686], [2.111, 1.388, 11.35], [2.71, 0.794, 10.013], [4.439, 0.126, 7.919], [1.268, 4.252, 12.35], [9.932, 1.533, 7.575], [8.795, 4.064, 11.708], [9.335, 1.039, 11.535], [4.988, 9.636, 12.67], [4.771, 2.489, 9.097], [9.288, 9.672, 13.793], [3.844, 10.586, 17.762], [3.667, 1.329, 8.721], [3.144, 6.571, 9.899], [2.744, 3.464, 5.647], [8.448, 7.494, 6.873], [8.301, 8.699, 14.639], [0.028, 8.848, 13.123], [3.612, 7.319, 6.604], [2.113, 5.592, 12.072], [7.721, 10.218, 6.135], [0.664, 5.128, 5.955], [2.115, 6.365, 8.652], [6.062, 6.389, 8.342], [9.031, 2.477, 12.193], [2.249, 4.91, 6.196], [8.604, 1.15, 8.428], [9.87, 1.815, 5.971], [1.608, 2.925, 11.425], [10.337, 8.754, 10.396], [8.709, 6.779, 10.504], [9.361, 3.34, 5.634], [0.924, 1.578, 5.506], [7.606, 2.42, 8.244], [9.434, 7.773, 8.151], [8.337, 8.736, 5.833], [9.898, 7.389, 9.61], [4.711, 6.505, 7.482], [3.018, 0.974, 12.617], [7.852, 10.403, 7.748], [3.702, 10.435, 14.877], [9.651, 4.77, 6.377], [9.295, 4.494, 7.95], [0.669, 6.407, 9.42], [6.132, 10.405, 5.79], [3.072, 6.178, 5.547], [7.562, 5.108, 12.041], [4.128, 8.732, 6.017], [7.008, 7.414, 7.567], [8.808, 6.131, 6.043], [6.715, 4.896, 8.332], [2.352, 7.602, 7.613], [5.418, 7.798, 14.471], [8.712, 0.802, 5.392], [2.081, 8.332, 11.644], [2.51, 1.845, 7.702], [8.994, 0.885, 9.993], [6.789, 7.652, 12.227], [10.217, 4.696, 12.151], [8.357, 2.335, 23.648], [2.562, 3.948, 19.513], [5.455, 9.224, 18.234], [4.374, 6.248, 20.015], [7.754, 5.943, 15.197], [8.327, 4.086, 21.693], [3.55, 7.879, 18.053], [10.323, 4.556, 15.745], [0.672, 9.321, 23.721], [1.867, 5.987, 19.477], [6.998, 6.014, 20.051], [9.617, 5.847, 20.055], [4.481, 5.824, 22.178], [8.36, 9.328, 23.657], [8.324, 0.575, 21.701], [4.286, 9.374, 20.042], [5.601, 4.077, 21.881], [3.111, 2.328, 23.66], [8.33, 7.586, 21.692], [4.004, 2.137, 19.824], [0.357, 7.58, 21.892], [0.076, 2.092, 18.503], [5.919, 7.281, 17.489], [6.518, 3.566, 19.288], [3.113, 9.319, 23.648], [7.071, 7.577, 23.274], [1.466, 2.257, 20.003], [9.737, 5.832, 22.179], [9.712, 10.678, 14.978], [9.208, 3.411, 17.844], [7.066, 4.081, 23.274], [3.078, 7.557, 21.7], [8.44, 7.43, 19.417], [8.064, 10.74, 19.698], [9.737, 9.327, 22.191], [3.072, 0.58, 21.703], [3.072, 4.068, 21.694], [3.111, 5.815, 23.654], [9.738, 2.329, 22.186], [0.67, 2.33, 23.716], [0.668, 5.829, 23.712], [7.068, 0.579, 23.282], [5.786, 5.516, 18.562], [6.979, 8.956, 19.5], [0.349, 4.079, 21.895], [1.822, 0.575, 23.291], [5.922, 9.325, 23.705], [0.35, 0.576, 21.908], [8.371, 4.275, 19.563], [5.29, 2.422, 18.2], [5.916, 5.828, 23.703], [9.165, 0.602, 18.006], [8.358, 5.836, 23.645], [8.28, 4.405, 16.235], [2.735, 10.891, 19.63], [2.603, 5.142, 15.962], [6.315, 0.753, 18.717], [1.82, 7.571, 23.285], [6.894, 7.582, 15.679], [9.396, 9.27, 20.085], [4.48, 2.329, 22.184], [6.26, 3.838, 16.792], [5.918, 2.334, 23.707], [9.239, 2.247, 20.08], [1.802, 1.918, 15.708], [4.489, 9.323, 22.181], [8.773, 9.792, 16.554], [5.596, 0.578, 21.897], [8.906, 8.095, 17.492], [1.821, 4.075, 23.282], [5.603, 7.573, 21.883], [7.895, 5.55, 17.922], [1.806, 8.988, 19.814], [4.59, 2.104, 16.276], [2.559, 10.844, 16.306], [1.424, 3.534, 17.759], [4.117, 4.214, 18.352], [1.508, 0.706, 18.006], [5.371, 1.56, 13.746], [1.521, 9.531, 16.04], [6.776, 9.607, 16.625], [7.549, 3.008, 14.854], [1.545, 3.758, 13.868], [2.864, 7.495, 19.624], [1.48, 3.894, 15.75], [4.242, 7.099, 12.236], [5.72, 2.937, 15.005], [4.983, 4.286, 14.291]]}, "run_times": ["melt and quench of 2 cells with the learned potential PET-MAD, 64 runs (160 atoms): 2,167 to 4,503 s each on 4 vCPUs (AMD EPYC, Intel Xeon).", "r²SCAN relaxation, 128 runs (160 atoms): 120 to 863 s each on 16 vCPUs (AMD EPYC, Intel Xeon).", "HSE06 single point, 4 runs (160 atoms): 440 to 1,287 s each on 16 vCPUs (AMD EPYC, Intel Xeon)."]}